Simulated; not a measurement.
{"formula": "BiCd(BF4)F6", "space_group": "P2_1/c", "property": "Bader charges", "method": {"name": "r²SCAN, with Bader's analysis of the density", "program": "our DFT code", "known_error": "In our tests on over 100 crystals, our DFT code's and VASP's mean charges of an element differed by 0.01 e in the median, and by about 0.3 e at most, in perchlorates, where our DFT code's match a calculation with all the electrons."}, "notes": ["Sites are numbered by element in the order of the structure's list, and are given only where an element's atoms differ by 0.05 e or more.", "A Bader charge is not an oxidation state: in a salt it's usually smaller, and in an alloy it also counts how the atoms share the space.", "Our own script averages the atoms' charges, and gives any maximum of the density on a bond between two like atoms of a non-metal or metalloid to those atoms.", "The values leave out spin–orbit coupling.", "The remaining notes are on the crystal's structure and ground state.", "The gap of a halide in r²SCAN is typically 25 to 35% too narrow, by our tests."], "values": {"mean_charges_e": {"Bi": 3.03, "Cd": 1.64, "B": 2.53, "F": -0.72}, "charges_of_unlike_sites_e": {"F1": -0.66, "F2": -0.61, "F3": -0.6, "F4": -0.65, "F5": -0.65, "F6": -0.83, "F7": -0.83, "F8": -0.68, "F9": -0.84, "F10": -0.84}, "mean_basin_volumes_Å3": {"Bi": 11.7, "Cd": 13.2, "B": 1.0, "F": 14.5}}, "structure": {"cell": {"a": 8.334, "b": 9.422, "c": 8.983, "beta": 92.9}, "sites": [["Bi", "4e", 0.1661, 0.0652, 0.2692], ["Cd", "4e", 0.3251, 0.0239, 0.7113], ["B", "4e", 0.4383, 0.7277, 0.4962], ["F", "4e", 0.0767, 0.5734, 0.2447], ["F", "4e", 0.1776, 0.0771, 0.0506], ["F", "4e", 0.1595, 0.6434, 0.7669], ["F", "4e", 0.1573, 0.0735, 0.4936], ["F", "4e", 0.179, 0.22, 0.7753], ["F", "4e", 0.3343, 0.6708, 0.0528], ["F", "4e", 0.3502, 0.6387, 0.398], ["F", "4e", 0.4092, 0.0574, 0.3029], ["F", "4e", 0.4409, 0.204, 0.5805], ["F", "4e", 0.4917, 0.1465, 0.8879]], "relaxed_in": "r²SCAN", "starting_structure": "a calculated one from the Materials Project"}, "ground_state": {"method": "r²SCAN", "program": "our DFT code", "energy_above_hull_meV_per_atom": 0, "magnetic_order": "none"}, "notes_on_the_results": {"notes": ["The basins leave out 3% of the cell, where the density is under 0.001 electrons per bohr³."]}, "run_times": {"this_property": ["Our DFT code, r²SCAN single point with Bader charges (52 atoms, 60 k-points): 51 s on 16 vCPUs (AMD EPYC)."]}}